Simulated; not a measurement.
{"fragment": "N2H4", "formula": "H4N2", "covered_by": "O*, 12 in the cell, or 8.9 a nm²", "face": "Ru(10-15)", "about": "Part of a network of reactions for the thermal atomic layer deposition of Ru on itself. The slab was cut from the crystal at rev-vdW-DF2's lattice (a = 2.711, c = 4.276 Å), and is 7.2 Å thick, with its lowest 50% of atoms held. It has narrow (0001) terraces, between steps of both close-packed sorts. In rev-vdW-DF2's tests of this slab with Cl, CO and an adatom, a finer k-mesh than the energies' moved an energy of adsorption by up to 0.01 eV (0.6%), a wider cell (where the site was the same) by 0.01 eV (0.6%), and more held layers by 0.13 eV (7.0%), where the percentages are of those energies' mean size.", "method": "Plane-wave PAW DFT in our DFT code. rev-vdW-DF2 made the structures and vibrations, from starts that learned potentials proposed, and r²SCAN+rVV10, optB88-vdW and RPBE are single points on those structures. optB88-vdW is close kin to rev-vdW-DF2, so their agreement shows little. RPBE has no dispersion, so it binds large fragments too weakly, to the slab and to each other. A star marks what is adsorbed. Energies are electronic, with no zero-point energy unless they say so. PET-MAD ran with D3 dispersion. The slab is Ru80, with its lowest 40 atoms held, in a cell of 1.35 nm² by 22.5 Å, with a dipole correction. Its k-mesh is 2×2 shifted for structures and 3×3 for energies, which are extrapolated from a Gaussian smearing of 0.2 eV. Each energy had a search for lower electronic states. rev-vdW-DF2's also tested for a magnet, and the other methods have spin only where it found one. In a bond or a structure the slab's atoms are marked (s) and the layer's (l), and z is from the slab's highest atom under the layer alone. Atoms count as bonded within 1.22 times the sum of their covalent radii plus 0.1 Å, and hollows of different stacking aren't told apart. Wavenumbers are with the slab held still, so by the reduced mass the stretch of a bond to one of its atoms is too low, by up to about half where that atom is much the lighter. The layer is held still too, so the stretch of a heavy atom's bond to one of its light atoms can be several times too low. The layer's copies are spectators, and whatever the equation names is added to them. Every structure has that same count, which stay whole on the slab but are arranged anew, and its energy is taken against the layer alone, as its own search arranged it, which needn't be the lowest way. What is added can squeeze the spectators into the rest of a small cell, which can cost more than on a wide face at this coverage. Only a metal atom that is added, bare or in a complex, may bond to spectators, and not if one of its ligands is their like. Any other bond to one counts as another species, and so as another step. Whether such a layer would form, or last at a process's temperature, isn't tested here.", "the_layer_alone_in_rev-vdW-DF2": {"copies_by_their_bonds": {"O to 3 Ru": 8, "O to 2 Ru": 4}}, "known_errors": ["Against 9 binding energies of H, O and small molecules on Ru, Rh and Ir, derived from measurements, the mean absolute error was 0.33 eV (29% of the mean size) in rev-vdW-DF2, 0.49 (43%) in r²SCAN+rVV10, 0.33 (29%) in optB88-vdW and 0.29 (25%) in RPBE. In rev-vdW-DF2, all of them were too strong. RPBE's error is mostly that of NH₃ and two alkanes, which it binds too weakly or not at all. In rev-vdW-DF2, 7 differences between them of over 0.2 eV (0.61 on average) were 25% off, and 100% had the right sign. So rev-vdW-DF2 missed our pass mark (0.2 eV and 25%, with differences under 50% off and 85% right in sign). Trends between faces are barely tested. No measured case had a halogen, a precursor or a large ligand, or was on Mo or a compound.", "That check is of clean faces. Among spectators only two values were checked, water's binding among O on Ru and CO's barrier to burning among O on Rh (with 0.44 of a layer, against the measured 0.5), and the mean absolute error was 0.18 eV (20% of the mean size) in rev-vdW-DF2, 0.33 (37%) in r²SCAN+rVV10, 0.18 (21%) in optB88-vdW and 0.27 (30%) in RPBE. These are too few for a pass.", "A lower arrangement may exist. A fragment that is no step's reactant has seldom had such a start.", "Of 161 random states and tops on covered faces, a search twice as long from another seed found one lower by over 0.1 eV for 29 (18%), by 1.12 eV at most, and only a higher one for 25. It found one for 1 of the 2 that had none.", "In 14 random cases with no spin in the narrower cells, VASP's r²SCAN+rVV10 gave the saddles' heights over their two ends within 0.008 eV of this program's on average (1.0% of their mean size), and 0.04 eV at worst."], "search": "The learned potential PET-MAD relaxed 64 starts, and then 48 changes to the lowest. Another learned potential relaxed the lowest again. DFT relaxed 6 of the proposed structures. The given state is from one that was taken from the path of a step.", "reaction": "N2H4(g) → N2H4*", "its_energy_eV": {"covered": {"rev-vdW-DF2": -2.18, "r²SCAN+rVV10": -2.4, "optB88-vdW": -2.23, "RPBE": -1.14, "range": "1.26 eV, 63% of their mean size (0.22 eV without RPBE)", "signs": "agree"}, "clean": {"rev-vdW-DF2": -2.04, "r²SCAN+rVV10": -2.25, "optB88-vdW": -2.0, "RPBE": -1.19}}, "rise_from_the_clean_face_eV": {"rev-vdW-DF2": -0.14, "r²SCAN+rVV10": -0.16, "optB88-vdW": -0.23, "RPBE": 0.05, "range": "0.28 eV, 193% of their mean size (0.09 eV without RPBE)", "signs": "differ, but only by RPBE's"}, "in_rev-vdW-DF2": {"bonded": "N to 1 Ru (×2)", "bonded_on_the_clean_face": "N to 1 Ru (×2)", "bonds_to_the_slab_Å": {"N1–Ru(s)": [2.16], "N4–Ru(s)": [2.16]}, "own_bonds_Å": {"N1–H2": 1.06, "N1–H3": 1.03, "N1–N4": 1.46, "N4–H5": 1.03, "N4–H6": 1.03}, "bader_charge_e": 0.36, "bader_charges_e": {"N1": -0.71, "H2": 0.5, "H3": 0.4, "N4": -0.67, "H5": 0.43, "H6": 0.41}, "work_function_eV": {"the_layer_alone": 6.38, "with_it": 5.14}, "wavenumbers_cm-1": "133 189 246 358 436 566 666 937 1078 1116 1159 1363 1557 1580 2775 3283 3363 3390", "to_the_nearest_spectators_Å": ["H2–O(l) 1.64", "H5–O(l) 2.39", "N4–O(l) 2.90"], "structure_Å": "N1 0.00 0.00 1.58; H2 -0.95 -0.41 1.34; H3 0.37 -0.37 2.46; N4 -0.10 1.45 1.61; H5 -1.09 1.75 1.62; H6 0.37 1.83 2.44; Ru(s) 1.18 -0.43 -0.18; Ru(s) 0.88 2.13 -0.18; O(l) -2.11 -0.86 0.27; O(l) -1.89 3.19 -0.12; O(l) 1.72 3.58 0.86"}, "run_times": ["a search for a fragment's layers with the learned potential PET-MAD (112 atoms): 3,385 s on 16 vCPUs (AMD EPYC).", "anneals by molecular dynamics, and relaxations with a learned potential, and not DFT (92 atoms): 122 s on one shared H100.", "relaxations with a learned potential, and not DFT, 2 runs (92 to 98 atoms): 1 to 2 s each on one shared H100.", "rev-vdW-DF2 relaxation of a slab in our DFT code, 11 runs (92 to 98 atoms): 61 to 209 s each on 16 vCPUs (AMD EPYC, Intel Xeon).", "rev-vdW-DF2 single point on a slab in our DFT code, with a search for lower electronic states, 3 runs (92 to 98 atoms): 49 to 625 s each on 16 vCPUs (AMD EPYC, Intel Xeon).", "a search for a fragment's poses with the learned potential PET-MAD (86 atoms): 300 s on 16 vCPUs (Intel Xeon).", "a search for a fragment's poses among spectators with the learned potential PET-MAD (98 atoms): 305 s on 16 vCPUs (AMD EPYC).", "r²SCAN+rVV10 single point on a slab in our DFT code, with a search for lower electronic states, 2 runs (92 to 98 atoms): 196 to 301 s each on 16 vCPUs (AMD EPYC).", "optB88-vdW single point on a slab in our DFT code, with a search for lower electronic states, 2 runs (92 to 98 atoms): 69 to 114 s each on 16 vCPUs (AMD EPYC).", "RPBE single point on a slab in our DFT code, with a search for lower electronic states, 2 runs (92 to 98 atoms): 60 to 83 s each on 16 vCPUs (AMD EPYC).", "rev-vdW-DF2 force constants of an adsorbate by finite differences in our DFT code (98 atoms): 712 s on 16 vCPUs (AMD EPYC)."]}